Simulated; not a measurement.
{"formula": "NaPb2SbBr8", "space_group": "P2/m", "property": "relaxed structure and formation energy", "method": {"name": "r²SCAN+rVV10", "program": "dft"}, "notes": ["A learned potential took the relaxation's first steps, and DFT finished it. No distortion of lower symmetry was looked for, except any that an order of spins or orbitals brings, so the crystal may be unstable against one.", "The values with spin–orbit coupling rest on a further run, with no atom moved. All the others leave it out. In our tests on four compounds of Pb, formation energies lay 0.12 eV per atom below measured enthalpies on average without the coupling, and 0.03 below with it.", "The hull is built from a list of measured and predicted phases of these elements, in the same method. Most of those were relaxed by a learned potential and then loosely by DFT, which in a few left the potential's cell as it was.", "Without spin–orbit coupling, which lowers free atoms of Tl, Pb, Bi and Po, the cohesive energy is too high.", "A label such as Br1 counts that element's sites, in the structure's order.", "The formation energy is relative to bcc Na, fcc Pb, rhombohedral Sb and solid Br₂.", "Our list of phases has no other structure of this formula, so none was compared.", "Without spin–orbit coupling, the gap in r²SCAN+rVV10 of a halide of Tl or Pb is typically about 10% too narrow.", "With spin–orbit coupling a gap in r²SCAN+rVV10 is usually too narrow, so it needn't be nearer the real one than the gap without."], "values": {"formation_energy_eV_per_atom": -1.004, "energy_above_hull_meV_per_atom": 44, "cohesive_energy_eV_per_atom": 2.84, "band_gap_eV": 2.31, "gap_is_direct": false, "least_direct_gap_eV": 2.66, "density_g_per_cm3": 4.89, "volume_Å3_per_atom": 33.89, "magnetic_order": "none", "formation_energy_with_spin_orbit_eV_per_atom": -0.954, "band_gap_with_spin_orbit_eV": 1.83, "least_direct_gap_with_spin_orbit_eV": 2.31, "dimensions_of_bonding": 3, "is_polar": false, "nearest_neighbours_Å": {"Sb–Br": 2.81, "Pb–Br": 2.92, "Na–Br": 2.95}, "neighbours": {"Na": "6 Br at 2.95 Å [NaBr₆ octahedron, angles 80 to 100°]", "Pb": "6 Br (2 at 2.92, 2 at 3.03 and 2 at 3.10 Å) [PbBr₆ octahedron]", "Sb": "6 Br at 2.81 Å [SbBr₆ octahedron, angles 85 to 95°]", "Br1": "2 Pb at 2.92 Å and 1 Na at 2.95 Å", "Br2": "1 Sb at 2.81 Å and 2 Pb at 3.10 Å", "Br3": "1 Sb at 2.81 Å, 1 Na at 2.95 Å and 1 Pb at 3.03 Å"}, "lowest_mixture_of_other_formulas": [{"formula": "PbBr2", "space_group": "Pnma", "share_of_atoms": 0.5, "formation_energy_eV_per_atom": -1.055, "structure_is_from": "the Materials Project"}, {"formula": "SbBr3", "space_group": "Pnma", "share_of_atoms": 0.333, "formation_energy_eV_per_atom": -0.663, "structure_is_from": "the Materials Project"}, {"formula": "NaBr", "space_group": "Fm-3m", "share_of_atoms": 0.167, "formation_energy_eV_per_atom": -1.8, "structure_is_from": "the Materials Project"}], "energy_above_that_mixture_meV_per_atom": 44}, "structure": {"cell": {"a": 6.67, "b": 8.656, "c": 7.044, "beta": 90.5}, "sites": [["Na", "1a", 0, 0, 0], ["Pb", "2l", 0.5, 0.2454, 0.5], ["Sb", "1b", 0, 0.5, 0], ["Br", "2m", 0.2488, 0, 0.6555], ["Br", "2n", 0.2252, 0.5, 0.6649], ["Br", "4o", 0.2437, 0.261, 0.1424]], "relaxed_in": "r²SCAN+rVV10", "before_relaxation": {"source": "a calculated one from the Alexandria database", "space_group": "P2/m", "cell": {"a": 6.837, "b": 8.902, "c": 7.165, "beta": 90.72}, "sites": [["Na", "1a", 0, 0, 0], ["Pb", "2l", 0.5, 0.2462, 0.5], ["Sb", "1b", 0, 0.5, 0], ["Br", "2m", 0.2659, 0, 0.6607], ["Br", "2n", 0.2362, 0.5, 0.6755], ["Br", "4o", 0.2312, 0.2643, 0.152]]}}, "notes_on_the_results": {"notes": ["Through its 6 Br, Na shares edges with 2 Sb, and corners with 8 Pb. Through its 6 Br, Pb shares edges with 2 Pb, and corners with 4 Na and 4 Sb. Through its 6 Br, Sb shares edges with 2 Na, and corners with 8 Pb.", "No moments survive from a start with parallel spins.", "The band gap is indirect, from the zone-boundary point k = (0, 0.5, 0) to the zone-boundary point k = (0.5, 0, 0). The least direct gap lies at a point near k = (0.1, 0.48, −0.16). Here k is in the reciprocal axes of the conventional cell."], "on_the_method": {"known_error": "On compounds with a large volume per atom in our tests, it missed measured formation enthalpies by 0.06 eV per atom and volumes by 1.7% on average. Its competing phases and elements may have used any of our builds. Put on one zero, their energies agreed within 0.13 meV per atom in nine of ten, but about one magnetic run in fifty ended in another state."}}, "run_times": {"relaxation_and_ground_state": ["The learned potential PET-MAD, first guess at the structure, which DFT may not use (12 atoms): 10 s on 4 vCPUs (Intel Xeon).", "r²SCAN+rVV10 single point, 2 runs (12 atoms): 10 s (16 k-points) and 17 s (24 k-points, spin-polarised) on 4 vCPUs (Intel Xeon).", "r²SCAN+rVV10 single point (12 atoms, 96 k-points): 14 s on 16 vCPUs (Intel Xeon).", "r²SCAN+rVV10 relaxation (12 atoms, 24 k-points, 7 steps): 5 s on 16 vCPUs (AMD EPYC).", "r²SCAN+rVV10 single point with band energies, 2 runs (12 atoms, 24 k-points): 5 s (bands at 69 k-points) and 11 s (bands at 50 k-points) on 16 vCPUs.", "r²SCAN+rVV10 single point with band energies (12 atoms, 24 k-points, bands at 17 k-points): 20 s on 4 vCPUs (Intel Xeon).", "r²SCAN+rVV10+SOC single point with band energies, 2 runs (12 atoms, 16 k-points): 8 s (with a search for the band edges over many further k-points) and 13 s (bands at 12 k-points) on 16 vCPUs.", "Together these used 19 vCPU-minutes."]}}